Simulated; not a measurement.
{"formula": "C8H10N4O2", "space_group": "P2_1/c", "property": "orbital make-up of the electronic states", "method": {"name": "r²SCAN+rVV10, with Löwdin's projections of the states", "program": "our DFT code", "known_error": "In our tests on 61 crystals, our DFT code and VASP agreed within 0.05 eV on a centre and 1 point on a share nine times in ten, but another choice of orbitals often changes a share by 10 to 60% of itself, and typically moves a centre by 0.1 eV, or by 0.3 for an early metal's d and 0.7 for a metal's p."}, "notes": ["Our DFT code projects the states on free atoms' orbitals, made orthogonal by Löwdin's method, and our own script averages over energy, so counts and shares are approximate.", "A shell's centre is the mean energy of the middle 80% of its filled states, over all its element's atoms, and its marks are the means around their 10% and 90% points. Its count includes its share of the bonds, so a formally empty shell has one too.", "Energies are from the valence-band top, and states are counted down to −12 eV. A shell may have gaps between its marks, so its centre is a mean and needn't be a level. Weight in a distant band can pull a mark far out, and the centre too.", "The shares of the highest filled and the lowest empty state are means over any states that are degenerate with them. Those within 0.3 eV can differ, since a flatter band nearby can outweigh that state.", "The rest of the states lies in shells that aren't named, such as most elements' outer s, or in no orbital, as between the atoms.", "The remaining notes are on the crystal's structure and ground state.", "In a crystal of molecules, the gap in r²SCAN+rVV10 was typically 35 to 45% narrower than by G₀W₀ in our tests."], "caution": "Some of these results are doubtful; see the notes after them.", "values": {"filled_shells": {"C 2p": {"electrons_per_atom": 2.6, "centre_eV": -5.21, "lower_mark_eV": -9.7, "upper_mark_eV": -1.5}, "H 1s": {"electrons_per_atom": 0.5, "centre_eV": -6.97, "lower_mark_eV": -10.0, "upper_mark_eV": -3.7}, "O 2p": {"electrons_per_atom": 4.5, "centre_eV": -4.78, "lower_mark_eV": -8.6, "upper_mark_eV": -0.8}, "N 2p": {"electrons_per_atom": 3.7, "centre_eV": -5.01, "lower_mark_eV": -9.2, "upper_mark_eV": -0.6}}, "shares_within_0.3_eV_of_the_valence_band_top_percent": {"N 2p": 52, "O 2p": 27, "C 2p": 18, "H 1s": 1, "the rest": 3}, "shares_within_0.3_eV_of_the_conduction_band_bottom_percent": {"C 2p": 66, "N 2p": 25, "O 2p": 4, "H 1s": 1, "the rest": 4}, "shares_of_the_highest_filled_state_percent": {"N 2p": 56, "O 2p": 27, "C 2p": 14, "the rest": 3}, "shares_of_the_lowest_empty_state_percent": {"C 2p": 65, "N 2p": 25, "O 2p": 4, "H 1s": 1, "the rest": 4}}, "structure": {"cell": {"a": 8.345, "b": 4.943, "c": 10.39, "beta": 109.51}, "sites": [["C", "4e", 0.0158, 0.1645, 0.3969], ["C", "4e", 0.1188, 0.7013, 0.0552], ["C", "4e", 0.1367, 0.5379, 0.9513], ["C", "4e", 0.2789, 0.5787, 0.8992], ["H", "4e", 0.0244, 0.2933, 0.315], ["H", "4e", 0.2103, 0.6415, 0.6003], ["H", "4e", 0.2799, 0.194, 0.8313], ["H", "4e", 0.423, 0.0932, 0.2999], ["H", "4e", 0.4305, 0.0458, 0.0681], ["O", "4e", 0.495, 0.6849, 0.3729], ["N", "4e", 0.3121, 0.1128, 0.3186], ["N", "4e", 0.3611, 0.6932, 0.4283]], "relaxed_in": "r²SCAN+rVV10", "starting_structure": "a measured one from the Crystallography Open Database"}, "ground_state": {"method": "r²SCAN+rVV10", "program": "our DFT code", "energy_above_hull_meV_per_atom": 283, "magnetic_order": "none"}, "notes_on_the_results": {"notes": ["What a shell has below the lowest energy that is counted, as in the 2s bands of N, O and F, is left out, so its count can be short. That limit may run through a band here, so the marks and centres of H 1s may depend on it.", "The remaining notes are on the crystal's structure and ground state.", "Its volume ends 6% smaller than in the measured structure from which it began. The calculation leaves out thermal and zero-point expansion."]}, "run_times": {"this_property": ["Our DFT code, r²SCAN+rVV10 single point with density of states (48 atoms, 60 k-points, 462-point k-mesh for the density of states): 51 s on 16 vCPUs (AMD EPYC)."]}}